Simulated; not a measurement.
{"title": "The resistivity that HfAl's own point defects add", "method": "Plane-wave PAW DFT, at 570 eV with a Fermi–Dirac smearing of 0.1 eV. In a small cell of 64 sites, r²SCAN relaxed each defect from one or more shaken starts with no symmetry, and the lowest end was searched for lower electronic and magnetic states in each functional but LAK, which is run without spin, and only where r²SCAN finds no moment. A moment that gains under 0.01 eV is dropped. That form, and up to two within 0.2 eV of it, were then relaxed with their symmetry held in a large cell of 192 sites at the crystal's own lattice, which chose between them. The resistivity is that of a lone defect in the infinite metal, to all orders in the large cell's self-consistent potential (on 4×4×4 k-points), and is averaged over its equivalent sites and orientations. One at.% is one defect for each 100 of the crystal's atoms. For each self-interstitial (Al and Hf), one further start was the lowest form of our separate search, in which a learned potential proposed forms and DFT relaxed them. Its end was ranked in the large cell too, and is taken if it's lower by about 0.02 eV or more. PBEsol, RPBE and LAK take the same structure, scaled to their own volume of the crystal. It's the cold, dilute limit, with no phonons, clusters or Kondo effect, and with no spin–orbit coupling unless that is named.", "our tests": "In our r²SCAN tests on about ten symmetric defects in six good metals, a denser mesh or a smearing of 0.04 eV changed the resistivity by at most 2%, and a cell of half the size by at most 4% (or 5% for one very weak scatterer). On 28 impurities' places, about twice as many fresh starts of the same kinds found nothing lower by more than about 0.01 eV, but other kinds of start often did. The functionals' spread is no bound on the error.", "lab check": "This method passed its lab check on elemental metals. The main method differed from the measured residual resistivities of 67 solutes and vacancies, in 12 elemental metals, by 30% on average, where our limit for passing is 35%. The 6 vacancies were off by a factor of 1.6 on average (5 too high), and the 12 solutes in cobalt by a factor of 1.6 on average (11 too low). The worst was a magnetic solute, too low by a factor of 4.9 in r²SCAN, but within a quarter in three other functionals. The main method differed from 6 less certain values, among them Ru's only two, by a factor of 2.3 on average. We found no measurement for Rh, Ir or a compound.", "host": {"formula": "HfAl", "structure": "CrB type", "space group": "Cmcm (63)", "a, b and c in r²SCAN, Å": [3.251, 10.82, 4.271]}, "defects": [{"defect": "Hf as an extra atom that has pushed Al off its site", "the added resistivity in the dilute limit, in µΩ·cm per at.%, as a mean over directions": {"r²SCAN": 51.8, "PBEsol": 54.8, "RPBE": 52.2, "LAK": 47.9}, "the methods' range, as % of their mean": 13, "that resistivity along each axis, in r²SCAN": {"a": 22.3, "b": 70.7, "c": 62.4}, "that resistivity from the small cell, in r²SCAN": {"relaxed": 50.5, "relaxed, with spin–orbit coupling": 51.7}, "the relaxed defect, in r²SCAN": {"nearest atoms' distances from it, Å (and those of their sites in the perfect crystal)": ["1 Al at 2.76 (2.72)", "1 Al at 2.79 (2.79)", "2 Hf at 2.95 (2.83)", "1 Hf at 2.96 (2.67)", "2 Hf at 2.96 (2.76)", "1 Al at 3.06 (0.22)", "2 Hf at 3.15 (3.19)", "2 Al at 3.22 (3.26)"], "largest move of a host atom, Å": 3.26, "swelling of the crystal at a fixed number of sites, Å³, from the stress": 29.2}, "search": {"starts": 5, "of which ended in this form": 1, "next lowest ends, in r²SCAN": [{"eV higher, in the large cell": 0.2, "nearest atoms": {"Al": 6, "Hf": 3}, "shortest distance, Å": 2.56}, {"eV higher, in the small cell": 1.41, "nearest atoms": {"Hf": 3, "Al": 3}, "shortest distance, Å": 2.4}]}, "doubts": ["Some of these results are doubtful; see the notes after them."], "notes_on_the_results": {"doubts": ["A host atom has moved 3.26 Å from its site, so the method is less reliable for it.", "Even the large cell's outer half moves by 0.04 Å (rms), where under 0.01 is usual, so the defect's resistivity and energy may depend on the cell."]}}, {"defect": "Al between the sites", "the added resistivity in the dilute limit, in µΩ·cm per at.%, as a mean over directions": {"r²SCAN": 24.4, "PBEsol": 25.4, "RPBE": 24.5, "LAK": 22.8}, "the methods' range, as % of their mean": 11, "that resistivity along each axis, in r²SCAN": {"a": 11.8, "b": 32.8, "c": 28.6}, "that resistivity from the small cell, in r²SCAN": {"relaxed": 24.3, "relaxed, with spin–orbit coupling": 25.1}, "the relaxed defect, in r²SCAN": {"nearest atoms' distances from it, Å (and those of their sites in the perfect crystal)": ["2 Al at 2.38 (1.95)", "2 Hf at 2.55 (2.14)", "2 Hf at 2.61 (2.44)"], "largest move of a host atom, Å": 0.46, "swelling of the crystal at a fixed number of sites, Å³, from the stress": 20.6}, "search": {"starts": 5, "of which ended in this form": 4, "next lowest ends, in r²SCAN": [{"eV higher, in the large cell": 0.0, "nearest atoms": {"Al": 4, "Hf": 3}, "shortest distance, Å": 2.38}]}, "doubts": ["Some of these results are doubtful; see the notes after them."], "notes_on_the_results": {"doubts": ["Another form lies within 0.04 eV, and may be the real one."]}}, {"defect": "a vacancy on the Hf site", "the added resistivity in the dilute limit, in µΩ·cm per at.%, as a mean over directions": {"r²SCAN": 42.8, "PBEsol": 44.3, "RPBE": 43.4, "LAK": 41.7}, "the methods' range, as % of their mean": 6, "that resistivity along each axis, in r²SCAN": {"a": 17.9, "b": 62.3, "c": 48.4}, "that resistivity from the small cell, in r²SCAN": {"relaxed": 42.2, "with the host's atoms left on their sites": 42.2, "relaxed, with spin–orbit coupling": 43.5}, "the relaxed defect, in r²SCAN": {"nearest atoms' distances from the empty site, Å (and those of their sites in the perfect crystal)": ["4 Al at 2.71 (2.86)", "1 Al at 2.84 (2.89)", "2 Al at 2.95 (3.00)", "2 Hf at 3.27 (3.25)", "4 Hf at 3.33 (3.28)"], "largest move of a host atom, Å": 0.18, "swelling of the crystal at a fixed number of sites, Å³, from the stress": -3.9}, "search": {"starts": 1}}, {"defect": "a vacancy on the Al site", "the added resistivity in the dilute limit, in µΩ·cm per at.%, as a mean over directions": {"r²SCAN": 28.0, "PBEsol": 29.3, "RPBE": 28.8, "LAK": 27.4}, "the methods' range, as % of their mean": 7, "that resistivity along each axis, in r²SCAN": {"a": 11.7, "b": 39.7, "c": 32.6}, "that resistivity from the small cell, in r²SCAN": {"relaxed": 26.9, "with the host's atoms left on their sites": 26.9, "relaxed, with spin–orbit coupling": 27.9}, "the relaxed defect, in r²SCAN": {"nearest atoms' distances from the empty site, Å (and those of their sites in the perfect crystal)": ["2 Al at 2.55 (2.62)", "4 Hf at 2.82 (2.86)", "1 Hf at 2.92 (2.89)", "2 Hf at 3.00 (3.00)"], "largest move of a host atom, Å": 0.08, "swelling of the crystal at a fixed number of sites, Å³, from the stress": -3.9}, "search": {"starts": 1}}, {"defect": "Hf on the Al site", "the added resistivity in the dilute limit, in µΩ·cm per at.%, as a mean over directions": {"r²SCAN": 32.7, "PBEsol": 34.5, "RPBE": 32.9, "LAK": 30.6}, "the methods' range, as % of their mean": 12, "that resistivity along each axis, in r²SCAN": {"a": 12.9, "b": 45.5, "c": 39.7}, "that resistivity from the small cell, in r²SCAN": {"relaxed": 32.4, "with the host's atoms left on their sites": 33.9, "relaxed, with spin–orbit coupling": 33.1}, "the relaxed defect, in r²SCAN": {"nearest atoms' distances from it, Å (and those of their sites in the perfect crystal)": ["2 Al at 2.74 (2.68)", "1 Hf at 2.91 (2.79)", "4 Hf at 2.91 (2.83)", "2 Hf at 3.09 (3.09)", "2 Al at 3.19 (3.25)"], "largest move of a host atom, Å": 0.13, "distance from the site's middle, Å": 0.1, "swelling of the crystal at a fixed number of sites, Å³, from the stress": 9.0}, "search": {"starts": 1}}, {"defect": "Al on the Hf site", "the added resistivity in the dilute limit, in µΩ·cm per at.%, as a mean over directions": {"r²SCAN": 29.7, "PBEsol": 31.7, "RPBE": 30.7, "LAK": 28.1}, "the methods' range, as % of their mean": 12, "that resistivity along each axis, in r²SCAN": {"a": 14.4, "b": 40.8, "c": 34.0}, "that resistivity from the small cell, in r²SCAN": {"relaxed": 30.8, "with the host's atoms left on their sites": 27.8, "relaxed, with spin–orbit coupling": 32.0}, "the relaxed defect, in r²SCAN": {"nearest atoms' distances from it, Å (and those of their sites in the perfect crystal)": ["1 Al at 2.65 (2.57)", "4 Al at 2.88 (2.99)", "4 Hf at 3.10 (3.11)", "2 Hf at 3.19 (3.27)", "2 Al at 3.21 (3.27)"], "largest move of a host atom, Å": 0.17, "distance from the site's middle, Å": 0.32, "swelling of the crystal at a fixed number of sites, Å³, from the stress": -4.8}, "search": {"starts": 1}}], "off its composition": {"about": "The host's chemical potentials are those of dilute vacancies and antisites (and of any self-interstitials that were calculated) at a low temperature. An excess is held by the commonest of them, as long as that has under 2% of its sites at 400 °C. Near that limit, or near a switch, several defects share it. In our tests the given value was then up to 45% off at that limit, and up to severalfold or more at a switch. No second phase is allowed for, so a real compound may not get that far off its composition.", "energies of formation at the exact composition, eV": {"Hf as an extra atom that has pushed Al off its site": {"r²SCAN": 4.15, "PBEsol": 3.86, "RPBE": 3.78}, "Al between the sites": {"r²SCAN": 3.32, "PBEsol": 3.12, "RPBE": 3.07}, "a vacancy on the Hf site": {"r²SCAN": 3.04, "PBEsol": 2.95, "RPBE": 2.72}, "a vacancy on the Al site": {"r²SCAN": 2.28, "PBEsol": 2.24, "RPBE": 2.02}, "Hf on the Al site": {"r²SCAN": 1.33, "PBEsol": 1.16, "RPBE": 1.18}, "Al on the Hf site": {"r²SCAN": 1.33, "PBEsol": 1.16, "RPBE": 1.18}}, "an excess of Hf": {"is held by": {"r²SCAN": "Hf on the Al site", "PBEsol": "Hf on the Al site", "RPBE": "Hf on the Al site"}, "added resistivity in the dilute limit, µΩ·cm for each at.% more Hf": {"r²SCAN": 32.7, "PBEsol": 34.5, "RPBE": 32.9}}, "an excess of Al": {"is held by": {"r²SCAN": "Al on the Hf site", "PBEsol": "Al on the Hf site", "RPBE": "Al on the Hf site"}, "added resistivity in the dilute limit, µΩ·cm for each at.% more Al": {"r²SCAN": 29.7, "PBEsol": 31.7, "RPBE": 30.7}}}, "series": ["The resistivity of compounds for wiring that are off their composition", "The resistivity of self-interstitials in conductors for wiring", "The resistivity of vacancies in conductors for wiring", "The resistivity of antisites in conductors for wiring"], "structures, in r²SCAN": {"crystal": {"primitive vectors, Å": [[3.2514, 0.0, 0.0], [0.0, 0.0, 4.271], [1.6257, -5.4098, 0.0]], "atoms, Å": ["Hf 1.6257 -3.6478 1.0678", "Hf 3.2514 -1.762 3.2033", "Al 1.6257 -0.7598 1.0678", "Al 3.2514 -4.6501 3.2033"], "supercell, in primitive vectors": [[4, 2, -2], [-4, 2, 2], [2, -2, 2]]}, "Hf as an extra atom that has pushed Al off its site": {"place in the crystal, Å": [-14.631, 0.978, -1.109], "nearest atoms, from there": ["Hf 0 0 0", "Al 0 -1.733 -2.152", "Al 0 -1.713 2.203", "Hf 1.658 0.82 2.297", "Hf -1.658 0.82 2.297", "Hf 0 2.884 0.646", "Hf 1.832 0.654 -2.237", "Hf -1.832 0.654 -2.237", "Al 0 2.434 -1.862", "Hf -1.607 -2.711 0.012", "Hf 1.607 -2.711 0.012", "Al 3.208 -0.251 0.066", "Al -3.208 -0.251 0.066", "Hf 3.226 2.562 0.076", "Hf -3.226 2.562 0.076", "Al 0 -0.181 -4.27", "Al -3.255 -1.749 2.203", "Al 3.255 -1.749 2.203", "Al 3.339 -1.77 -2.113", "Al -3.339 -1.77 -2.113", "Al 0 -0.209 4.366", "Al 1.987 3.771 -2.15", "Al -1.987 3.771 -2.15", "Al 1.913 3.743 2.309", "Al -1.913 3.743 2.309", "Hf 0 2.739 4.261", "Hf 0 -4.626 -2.134"]}, "Al between the sites": {"place in the crystal, Å": [1.626, -3.58, 3.203], "nearest atoms, from there": ["Al 0 0 0", "Al 2.08 -1.152 0", "Al -2.08 -1.152 0", "Hf 0 -0.154 -2.542", "Hf 0 -0.154 2.542", "Hf 1.763 1.922 0", "Hf -1.763 1.922 0", "Hf 0 -3.464 0", "Al 0 2.74 -2.138", "Al 0 2.74 2.138", "Al -1.686 -2.575 2.169", "Al 1.686 -2.575 -2.169", "Al 1.686 -2.575 2.169", "Al -1.686 -2.575 -2.169", "Hf -3.307 -0.002 2.216", "Hf 3.307 -0.002 -2.216", "Hf 3.307 -0.002 2.216", "Hf -3.307 -0.002 -2.216", "Al 0 4.296 0", "Al 1.812 -1.1 4.35", "Al 1.812 -1.1 -4.35", "Al -1.812 -1.1 4.35", "Al -1.812 -1.1 -4.35", "Al -3.302 2.846 2.167", "Al 3.302 2.846 -2.167", "Al 3.302 2.846 2.167", "Al -3.302 2.846 -2.167"]}, "a vacancy on the Hf site": {"place in the crystal, Å": [1.626, -3.648, 1.068], "nearest atoms, from there": ["Al 1.459 -0.965 2.075", "Al 1.459 -0.965 -2.075", "Al -1.459 -0.965 -2.075", "Al -1.459 -0.965 2.075", "Al 0 2.843 0", "Al 1.538 -2.518 0", "Al -1.538 -2.518 0", "Hf 3.272 -0.009 0", "Hf -3.272 -0.009 0", "Hf 1.642 1.904 2.177", "Hf 1.642 1.904 -2.177", "Hf -1.642 1.904 -2.177", "Hf -1.642 1.904 2.177", "Hf 0 -3.584 -2.193", "Hf 0 -3.584 2.193", "Al 3.21 2.877 0", "Al -3.21 2.877 0", "Hf 0 0.003 4.328", "Hf 0 0.003 -4.328", "Al 0 4.395 -2.127", "Al 0 4.395 2.127", "Al 0 2.891 4.279", "Al 0 2.891 -4.279", "Hf 3.226 -3.492 2.102", "Hf -3.226 -3.492 -2.102", "Hf -3.226 -3.492 2.102", "Hf 3.226 -3.492 -2.102"]}, "a vacancy on the Al site": {"place in the crystal, Å": [1.626, -0.76, 1.068], "nearest atoms, from there": ["Al 0 1.465 -2.083", "Al 0 1.465 2.083", "Hf 1.621 -0.992 2.085", "Hf 1.621 -0.992 -2.085", "Hf -1.621 -0.992 -2.085", "Hf -1.621 -0.992 2.085", "Hf 0 -2.917 0", "Hf 1.636 2.512 0", "Hf -1.636 2.512 0", "Al 3.333 0.007 0", "Al -3.333 0.007 0", "Al 3.245 1.521 2.126", "Al -3.245 1.521 -2.126", "Al -3.245 1.521 2.126", "Al 3.245 1.521 -2.126", "Al 0 0.001 4.247", "Al 0 0.001 -4.247", "Hf 3.227 -2.861 0", "Hf -3.227 -2.861 0", "Al 1.625 -3.89 2.136", "Al 1.625 -3.89 -2.136", "Al -1.625 -3.89 -2.136", "Al -1.625 -3.89 2.136", "Hf 0 4.381 -2.127", "Hf 0 4.381 2.127", "Hf 0 -2.88 4.26", "Hf 0 -2.88 -4.26"]}, "Hf on the Al site": {"place in the crystal, Å": [1.626, -0.76, 1.068], "nearest atoms, from there": ["Hf 0 -0.102 0", "Al 0 1.538 -2.191", "Al 0 1.538 2.191", "Hf 1.654 -1.015 2.22", "Hf 1.654 -1.015 -2.22", "Hf -1.654 -1.015 -2.22", "Hf -1.654 -1.015 2.22", "Hf 1.62 2.529 0", "Hf -1.62 2.529 0", "Hf 0 -3.014 0", "Al 3.191 0.018 0", "Al -3.191 0.018 0", "Al 3.268 1.528 2.152", "Al -3.268 1.528 -2.152", "Al -3.268 1.528 2.152", "Al 3.268 1.528 -2.152", "Hf 3.194 -2.829 0", "Hf -3.194 -2.829 0", "Al 0 0.009 4.312", "Al 0 0.009 -4.312", "Al 1.639 -3.915 2.159", "Al 1.639 -3.915 -2.159", "Al -1.639 -3.915 -2.159", "Al -1.639 -3.915 2.159", "Hf 0 4.427 -2.18", "Hf 0 4.427 2.18"]}, "Al on the Hf site": {"place in the crystal, Å": [1.626, -3.648, 1.068], "nearest atoms, from there": ["Al 0 0.317 0", "Al 1.462 -0.986 2.116", "Al 1.462 -0.986 -2.116", "Al -1.462 -0.986 -2.116", "Al -1.462 -0.986 2.116", "Al 1.473 -2.531 0", "Al -1.473 -2.531 0", "Al 0 2.97 0", "Hf 3.166 -0.036 0", "Hf -3.166 -0.036 0", "Hf 1.613 1.889 2.135", "Hf 1.613 1.889 -2.135", "Hf -1.613 1.889 -2.135", "Hf -1.613 1.889 2.135", "Hf 0 -3.599 -2.227", "Hf 0 -3.599 2.227", "Al 3.226 2.88 0", "Al -3.226 2.88 0", "Hf 0 -0.006 4.368", "Hf 0 -0.006 -4.368", "Al 0 4.42 -2.15", "Al 0 4.42 2.15", "Al 0 2.885 4.277", "Al 0 2.885 -4.277"]}}, "run_times": ["r²SCAN relaxation of the perfect crystal (4 atoms): 24 s on 8 vCPUs (AMD EPYC).", "r²SCAN relaxations from several starts, without symmetry, in the DFT code, 8 runs (63 to 65 atoms): 544 to 2,205 s each on 16 vCPUs (AMD EPYC, Intel Xeon).", "r²SCAN relaxation, in which at least one calculation stopped for want of memory, 8 runs: 257 to 1,506 s each on 16 vCPUs (AMD EPYC).", "r²SCAN relaxation, 7 runs (191 to 193 atoms): 22 to 34 s each on one H200.", "r²SCAN relaxation (193 atoms): 31 s on one H100.", "r²SCAN search for lower electronic states in the DFT code, 6 runs (63 to 65 atoms): 565 to 909 s each on 16 vCPUs (AMD EPYC, Intel Xeon).", "PBEsol stresses of the perfect crystal, for its volume, in the DFT code (4 atoms): 81 s on 8 vCPUs (AMD EPYC).", "PBEsol search for lower electronic states in the DFT code, 6 runs (63 to 65 atoms): 324 to 382 s each on 16 vCPUs (AMD EPYC).", "RPBE stresses of the perfect crystal, for its volume, in the DFT code (4 atoms): 79 s on 8 vCPUs (AMD EPYC).", "RPBE search for lower electronic states in the DFT code, 6 runs (63 to 65 atoms): 308 to 564 s each on 16 vCPUs (AMD EPYC).", "r²SCAN residual resistivity in the DFT code, in which at least one calculation stopped for want of memory, 6 runs: 4 to 131 s each on 16 vCPUs (AMD EPYC).", "r²SCAN residual resistivity in the DFT code (193 atoms): 53 s on one H100.", "PBEsol residual resistivity in the DFT code, in which at least one calculation stopped for want of memory, 6 runs: 3 to 123 s each on 16 vCPUs (AMD EPYC).", "PBEsol residual resistivity in the DFT code (193 atoms): 47 s on one H100.", "RPBE residual resistivity in the DFT code, in which at least one calculation stopped for want of memory, 6 runs: 3 to 123 s each on 16 vCPUs (AMD EPYC).", "RPBE residual resistivity in the DFT code (193 atoms): 47 s on one H100.", "LAK stresses of the perfect crystal, for its volume, in the DFT code (4 atoms): 68 s on 8 vCPUs (AMD EPYC).", "LAK residual resistivity in the DFT code, in which at least one calculation stopped for want of memory, 6 runs: 5 to 147 s each on 16 vCPUs (AMD EPYC, Intel Xeon).", "LAK residual resistivity in the DFT code, 2 runs (191 to 193 atoms): 43 to 55 s each on one H100.", "r²SCAN residual resistivity in the DFT code, 10 runs (63 to 65 atoms): 123 to 176 s each on 16 vCPUs (AMD EPYC).", "r²SCAN+SOC residual resistivity in the DFT code, in which at least one calculation stopped for want of memory, 6 runs: 103 to 852 s each on 16 vCPUs (AMD EPYC, Intel Xeon).", "r²SCAN+SOC residual resistivity in the DFT code (65 atoms): 34 s on one H100.", "r²SCAN single point on the perfect supercell in the DFT code, 2 runs (64 to 192 atoms): 29 to 292 s each on 16 vCPUs (AMD EPYC).", "PBEsol single point on the perfect supercell in the DFT code (192 atoms): 149 s on 16 vCPUs (AMD EPYC).", "RPBE single point on the perfect supercell in the DFT code (192 atoms): 194 s on 16 vCPUs (AMD EPYC).", "r²SCAN stresses of the perfect crystal, for its volume, in the DFT code (4 atoms): 77 s on 8 vCPUs (AMD EPYC).", "r²SCAN residual resistivity in the DFT code, 5 runs (191 to 193 atoms): 41 to 54 s each on one H200.", "PBEsol residual resistivity in the DFT code, 5 runs (191 to 193 atoms): 29 to 39 s each on one H200.", "RPBE residual resistivity in the DFT code, 5 runs (191 to 193 atoms): 32 to 39 s each on one H200.", "LAK residual resistivity in the DFT code, 4 runs (191 to 193 atoms): 44 to 49 s each on one H200.", "r²SCAN+SOC residual resistivity in the DFT code, 5 runs (63 to 65 atoms): 28 to 33 s each on one H200."]}